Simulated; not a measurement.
{"formula": "KBaAmWO6", "space_group": "F-43m", "property": "orbital make-up of the electronic states", "method": {"name": "r²SCAN, with Löwdin's projections of the states", "program": "our DFT code", "known_error": "In our tests on 61 crystals, our DFT code and VASP agreed within 0.05 eV on a centre and 1 point on a share nine times in ten, but another choice of orbitals often changes a share by 10 to 60% of itself, and typically moves a centre by 0.1 eV, or by 0.3 for an early metal's d and 0.7 for a metal's p."}, "notes": ["Our DFT code projects the states on free atoms' orbitals, made orthogonal by Löwdin's method, and our own script averages over energy, so counts and shares are approximate.", "A shell's centre is the mean energy of the middle 80% of its filled states, over all its element's atoms, and its marks are the means around their 10% and 90% points. Its count includes its share of the bonds, so a formally empty shell has one too.", "What a shell has below the lowest energy that is counted, as in the 2s bands of N, O and F, is left out, so its count can be short.", "Energies are from the valence-band top, and states are counted down to −12 eV, or −17 for K 3p and Ba 5p. A shell may have gaps between its marks, so its centre is a mean and needn't be a level. Weight in a distant band can pull a mark far out, and the centre too.", "In reality the 5f states of Am are much changed by spin–orbit coupling and by correlation, which are left out, so their figures are only a rough guide.", "The shares of the highest filled and the lowest empty state are means over any states that are degenerate with them. Those within 0.3 eV can differ, since a flatter band nearby can outweigh that state.", "The rest of the states lies in shells that aren't named, such as most elements' outer s, or in no orbital, as between the atoms. Most metals' empty p shells aren't projected on, so their neighbours' counts and shares take in part of that weight.", "The empty d shell of Ba is projected on for the shares, and not for the counts.", "The d shells of Ba and Am are wide enough to take in part of the neighbours' states, so their weight in the filled states can be too high.", "These states are calculated without spin–orbit coupling, which would split Ba 5p and W 5d, and could mix or swap the make-up of the band edges.", "The remaining notes are on the crystal's structure and ground state.", "Nearly all the compounds of Am from which the hull is built are copies of like elements' compounds, so a missing competing phase is likelier than usual.", "A partly filled 5f shell has several states in r²SCAN, and a calculation can end in one that is up to 0.1 eV per atom above the lowest, with another gap and another ranking of the magnetic orders. In our tests against measurement, r²SCAN bound trivalent americium too weakly, by about 0.8 eV for each Am atom, and tetravalent by 0.4. So it can make americium divalent where it really isn't.", "The ground state's moments on americium are the spins alone, without the orbital moments that spin–orbit coupling brings. In trivalent americium, the usual kind, the orbital moment cancels the spin, so americium may really have no moment.", "r²SCAN puts the filled 5f levels of americium too high and the empty ones too low, so the real gap may be much wider than r²SCAN's, as it was by 1.5 to 2 eV in our tests of three dioxides.", "The ground state's two gaps alone don't show whether spin–orbit coupling has inverted the bands.", "With spin–orbit coupling a gap in r²SCAN is usually too narrow, unless the bands are inverted, so it needn't be nearer the real one than the gap without.", "r²SCAN can choose the wrong magnetic order, or give one to a crystal that really has none."], "caution": "The crystal's structure or ground state is in some doubt; see the notes after the results.", "values": {"filled_shells": {"K 3p": {"electrons_per_atom": 5.9, "centre_eV": -13.92, "lower_mark_eV": -14.0, "upper_mark_eV": -13.9}, "Ba 5p": {"electrons_per_atom": 5.9, "centre_eV": -13.2, "lower_mark_eV": -13.3, "upper_mark_eV": -12.6}, "Am 6d": {"electrons_per_atom": 1.2, "centre_eV": -4.57, "lower_mark_eV": -6.7, "upper_mark_eV": -3.2}, "Am 5f": {"electrons_per_atom": 6.2, "centre_eV": -0.86, "lower_mark_eV": -3.1, "upper_mark_eV": -0.2}, "W 5d": {"electrons_per_atom": 3.0, "centre_eV": -6.06, "lower_mark_eV": -6.8, "upper_mark_eV": -5.1}, "O 2p": {"electrons_per_atom": 4.9, "centre_eV": -4.09, "lower_mark_eV": -6.3, "upper_mark_eV": -2.6}}, "shares_within_0.3_eV_of_the_valence_band_top_percent": {"Am 5f": 83, "O 2p": 12, "W 5d": 2, "the rest": 2}, "shares_within_0.3_eV_of_the_conduction_band_bottom_percent": {"Am 5f": 81, "O 2p": 8, "W 5d": 6, "Am 6d": 1, "Ba 5d": 1, "the rest": 3}, "shares_of_the_highest_filled_state_percent": {"Am 5f": 75, "O 2p": 20, "Ba 5d": 2, "W 5d": 1, "the rest": 2}, "shares_of_the_lowest_empty_state_percent": {"Am 5f": 82, "W 5d": 10, "O 2p": 4, "the rest": 4}, "other_spins_edge_below_the_valence_band_top_eV": 2.19, "other_spins_edge_above_the_conduction_band_bottom_eV": 0.68, "top_and_bottom_have_opposite_spins": false}, "structure": {"cell": {"a": 8.469}, "sites": [["K", "4a", 0, 0, 0], ["Ba", "4b", 0.5, 0.5, 0.5], ["Am", "4c", 0.25, 0.25, 0.25], ["W", "4d", 0.75, 0.75, 0.75], ["O", "24g", 0.5224, 0.25, 0.25]], "relaxed_in": "r²SCAN", "starting_structure": "a guess, made by putting other elements into another crystal's structure, with its cell estimated from like compounds, by learned potentials and a fit to DFT's volumes"}, "ground_state": {"method": "r²SCAN", "program": "our DFT code", "energy_above_hull_meV_per_atom": 28, "magnetic_order": "ferromagnetic", "kind_of_order_is_decided_in_this_method": false}, "notes_on_the_results": {"notes": ["The highest energy at which K 3p holds most of the states is −13.85 eV, and the next band begins 0.45 eV above that. The highest energy at which Ba 5p holds most of the states is −13.00 eV, and the next band begins 5.90 eV above that.", "The remaining notes are on the crystal's structure and ground state.", "A distortion to a lower symmetry strains the crystal by up to 1.0% and shifts atoms by up to 0.04 Å, which is averaged out in the structure that is given."]}, "run_times": {"this_property": ["Our DFT code, r²SCAN single point with density of states, 2 runs (40 atoms, 75 k-points, 600-point k-mesh for the density of states, spin-polarised): 33 to 42 min each on 16 vCPUs (Intel Xeon).", "Of these, the runs added for the analysis of the shells (methods run: r²SCAN) used 11 vCPU-hours.", "Of these, the runs added for the analysis of the band edges (methods run: r²SCAN) used 8.9 vCPU-hours.", "A calculation may also rest on runs that weren't added for it."]}}